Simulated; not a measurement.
{"title": "Diffusion of Sn through Os, by vacancies", "series": ["Guests in Os, on the host's site", "Sn in elemental metals, on the host's site"], "method": "Plane-wave PAW DFT in our DFT code, in a neutral periodic cell of the ideal crystal, of fixed size, at 0 K, with no zero-point energy or spin–orbit coupling. The learned potential PET-OMat-S 1.0 proposed starting structures, and gives none of the values. r²SCAN relaxed them with quicker settings: a 3×3×2 k-mesh, a smearing of 0.2 eV, coarser grids, larger cores for a host's late metals, and plane waves that fade out around 390 eV. r²SCAN's energies are single points at those structures, on a 6×6×5 mesh (interpolated from a coarser one) with that cutoff at 570 eV and a search for lower electronic and magnetic states, and are extrapolated from a smearing of 0.1 eV to none. PBEsol, RPBE and optB86b-vdW gave single points on the coarse mesh, with spin only where r²SCAN has moments and with those structures stretched to each one's own lattice, and take r²SCAN's correction for the mesh.", "search": "The potential found 7 forms and tried 32 paths between them. r²SCAN then made 8 relaxations, screened the saddles that could matter by single points, and made 8 climbing-image elastic bands, from bent starts. No saddle's vibrations were calculated. The search allows one vacancy, within 4.9 Å of the guest, and at most one host atom on a wrong site, so it leaves out clusters of vacancies. This is diffusion through the perfect lattice, while in a real film grain boundaries are often much faster.", "definitions": "The migration barrier is the highest saddle of the lowest path found on which the guest can travel without end, over the defect's lowest form. The pair has to travel as a whole, so the vacancy must also get round the guest, or leave it and come back. A binding energy is positive where the two attract. The activation energies are the highest saddle over the lone guest on its site, with and without the cost of making the vacancy, and hold at low temperature while few guests are paired. But where a vacancy costs less than the binding energy, most guests on these sites are paired in equilibrium, so the one with equilibrium vacancies counts from the pair, and equals the migration barrier. Clusters aren't allowed for. A guest that prefers another sort of site has to pay that difference too. A removed host atom joins the host. A relaxation volume is by how much the defect would swell the crystal at a fixed shape (which the bulk modulus also assumes), and directions are on the conventional cell's three axes.", "known_errors": "Against measurements, the main method's activation energies were 7% off on average (0.23 eV, and at worst 32% too low, for Pt in Pt) for self-diffusion in 9 metals, and 6% off on average (0.22 eV, and at worst 17% too high, for Al in Zr) for 14 solutes in Ni, W, Ti and Zr. Differences between guests in one host were off by 0.28 eV, which is 74% of their mean size, and 10 of the 11 over 0.3 eV had the right sign. That misses our mark for the differences. The barrier wasn't checked apart from the other terms. In tests, a final mesh 1.6 times as dense moved 9 barriers by 0.01 eV on average (0.4% of their size, and 0.03 eV at most), and 21 vacancies' formation energies by 0.03 eV on average (1.4% of their size, and 0.13 eV at most). Cells of twice the size moved 14 barriers by 0.09 eV on average (3.0% of their size, and 0.39 eV at most), and 12 vacancies' formation energies by 0.07 eV on average (2.3% of their size, and 0.29 eV at most). VASP in our DFT code's place moved 7 barriers by 0.01 eV on average (0.3% of their size, and 0.02 eV at most), and 4 vacancies' formation energies by 0.01 eV on average (0.3% of their size, and 0.02 eV at most). The search can miss a lower path or form. Of 53 routes that a test searched again, twice as hard and with other potentials, 4 ended with a saddle or a resting form over 0.1 eV lower, and 2 with one that much higher, by up to 23% of the barrier. Binding energies are less sure in proportion. The denser mesh moved 7 of them by 0.03 eV on average (9% of their size, and 0.06 eV at most), and the larger cells moved 10 by 0.04 eV (10%, and 0.14 eV at most).", "host": {"name": "Os", "structure": "hexagonal close-packed", "space_group": "P6_3/mmc (194)", "r²SCAN lattice constants, Å": [2.738, 2.738, 4.318], "r²SCAN bulk modulus, GPa": 427, "supercell": "96 sites, at least 10.95 Å from their images"}, "values": {"migration barrier, eV": {"r²SCAN": 3.44, "PBEsol": 3.47, "RPBE": 3.19, "optB86b-vdW": 3.29}, "vacancy's formation energy, eV": {"r²SCAN": 3.27, "PBEsol": 3.48, "RPBE": 3.08, "optB86b-vdW": 3.31}, "activation energy with equilibrium vacancies, eV": {"r²SCAN": 5.83, "PBEsol": 6.06, "RPBE": 5.42, "optB86b-vdW": 5.75}, "binding energy of the lowest pair, eV": {"r²SCAN": 0.88, "PBEsol": 0.89, "RPBE": 0.84, "optB86b-vdW": 0.85}, "activation energy at a fixed concentration of vacancies, eV": {"r²SCAN": 2.56, "PBEsol": 2.58, "RPBE": 2.35, "optB86b-vdW": 2.45}, "r²SCAN binding energy of a pair 4.74 Å apart, partly with the quicker settings, eV": 0.03, "the path's highest hop that moves the guest": {"in which": "the guest moves 2.4 Å", "its top over the lowest pair, eV": {"r²SCAN": 1.12, "PBEsol": 1.11, "RPBE": 1.0, "optB86b-vdW": 1.04}}, "directions": "That barrier is for travel within the (0 0 1) plane or any equivalent. A vacancy that goes further than 4.9 Å from the guest wasn't tried, and might open more directions at that barrier.", "migration barrier in all three dimensions (an upper bound), eV": {"r²SCAN": 3.59, "PBEsol": 3.63, "RPBE": 3.35, "optB86b-vdW": 3.43}, "agreement": "r²SCAN, PBEsol, RPBE and optB86b-vdW put the migration barrier from 3.19 to 3.47 eV, a spread of 8% of r²SCAN's value."}, "rates": {"about": "Each is log₁₀ of a rate in s⁻¹, as ν exp(−E/kT) with that functional's energy. ν is 3.4 THz, the frequency in a sine-shaped well of the limiting hop's r²SCAN height, length and mass. That leaves out the entropy and the number of equivalent hops, which can add two or more decades, and an error of 0.1 eV is 0.75 decades at 400 °C.", "one pair's passages over the highest saddle": {"100 °C": {"r²SCAN": -33.9, "PBEsol": -34.4, "RPBE": -30.5, "optB86b-vdW": -32.0}, "400 °C": {"r²SCAN": -13.2, "PBEsol": -13.5, "RPBE": -11.3, "optB86b-vdW": -12.1}, "800 °C": {"r²SCAN": -3.6, "PBEsol": -3.8, "RPBE": -2.4, "optB86b-vdW": -2.9}}, "one guest atom's, with equilibrium vacancies": {"100 °C": {"r²SCAN": -66.2, "PBEsol": -69.3, "RPBE": -60.7, "optB86b-vdW": -65.2}, "400 °C": {"r²SCAN": -31.1, "PBEsol": -32.9, "RPBE": -28.1, "optB86b-vdW": -30.5}, "800 °C": {"r²SCAN": -14.9, "PBEsol": -15.9, "RPBE": -12.9, "optB86b-vdW": -14.5}}}, "the lowest form, in r²SCAN": {"form": "The guest is on a site of Os, 0.19 Å from its centre. Empty site: Os (2.5 Å from the guest).", "guest's nearest atoms' distances, Å": {"Os": [2.68, 2.68, 2.71, 2.71, 2.79, 2.79, 2.81, 2.87, 2.87, 2.89, 2.89]}, "guest's Bader charge, e": 0.84, "guest's Bader volume, Å³": 14.1, "guest's moment, μB": 0.0, "relaxation volume, Å³": 1.0, "atoms around the guest (x y z from it, Å)": "Os -1.51 -0.74 2.08; Os -0.11 1.68 2.08; Os 2.70 0.04 -0.17; Os 1.31 -2.36 -0.17; Os 1.31 2.46 -0.14; Os -1.48 -2.36 -0.14; Os 1.30 -0.75 -2.37; Os -0.10 1.65 -2.35; Os -1.47 -0.74 -2.35; Os -1.50 2.46 -0.15; Os -2.88 0.07 -0.15"}, "the highest saddle, in r²SCAN": {"on a hop in which": "an atom of Os moves 2.68 Å", "that atom's nearest atoms' distances, Å": {"Os": [2.42, 2.47, 2.47, 2.58, 2.84, 2.84, 2.88, 2.89]}, "guest's nearest atoms' distances, Å": {"Os": [2.7, 2.7, 2.73, 2.73, 2.77, 2.78, 2.79, 2.79, 2.83, 2.88, 2.88, 3.43]}, "guest's Bader charge, e": 0.85, "guest's Bader volume, Å³": 13.6, "guest's moment, μB": 0.0, "relaxation volume, Å³": 4.3, "atoms around the guest (x y z from it, Å)": "Os 1.34 -0.84 -2.18; Os 1.34 -0.84 2.18; Os -0.09 1.61 -2.21; Os -0.09 1.61 2.21; Os 1.11 -2.53 0.00; Os 1.28 2.47 0.00; Os -1.49 -0.80 2.22; Os -1.49 -0.80 -2.22; Os -1.51 2.40 0.00; Os -2.88 0.00 0.00; Os -1.55 -2.43 0.00; Os 3.18 -1.29 0.00"}, "path": {"about": "Energies here are r²SCAN's with the quicker settings, over form A, which is the lowest with the final ones. These hops can be repeated without end, and each round advances the guest by 2.37 Å along [2 1 0] on average.", "forms": {"A": {"energy, eV": 0.0, "form": "The guest is on a site of Os, 0.19 Å from its centre. Empty site: Os (2.5 Å from the guest)."}, "B": {"energy, eV": 0.19, "form": "The guest is on a site of Os, 0.17 Å from its centre. Empty site: Os (2.6 Å from the guest)."}, "C": {"energy, eV": 0.85, "form": "The guest is on a site of Os, 0.01 Å from its centre. Empty site: Os (4.7 Å from the guest)."}, "D": {"energy, eV": 0.86, "form": "The guest is on a site of Os, 0.0 Å from its centre. Empty site: Os (4.7 Å from the guest)."}}, "hops": [{"from": "B", "to": "C", "in which": "an atom of Os moves 2.68 Å", "top, eV": 3.52}, {"from": "C", "to": "B", "in which": "an atom of Os moves 2.68 Å", "top, eV": 3.52}, {"from": "B", "to": "D", "in which": "an atom of Os moves 2.64 Å", "top, eV": 3.49}, {"from": "D", "to": "B", "in which": "an atom of Os moves 2.64 Å", "top, eV": 3.49}, {"from": "B", "to": "B", "in which": "the guest moves 2.4 Å", "top, eV": 1.14}]}, "run_times": ["r²SCAN relaxation of the perfect supercell, in our DFT code (96 atoms): 90 s on 16 vCPUs (AMD EPYC).", "r²SCAN single points at the full cutoff, on the fine mesh with a search for lower electronic states, and on the coarse mesh, in our DFT code, 2 runs (95 to 96 atoms): 1,422 to 1,762 s each on 16 vCPUs (AMD EPYC).", "single points in PBEsol, RPBE, optB86b-vdW, in our DFT code, 2 runs (95 to 96 atoms): 238 to 382 s each on 8 vCPUs (AMD EPYC).", "relaxations of a reference crystal or molecule in each functional, in our DFT code, 4 runs (2 to 4 atoms): 10 to 42 s each on 8 vCPUs (AMD EPYC).", "a search for forms and paths with the learned potential PET-OMat-S 1.0, which only proposes structures (95 atoms): 238 s on 8 vCPUs (AMD EPYC).", "a stretch of the search for the lowest path, which is many r²SCAN relaxations and elastic bands, in our DFT code (95 atoms): 144 s on one H100.", "r²SCAN single points at the full cutoff, on the fine mesh with a search for lower electronic states, and on the coarse mesh, in our DFT code, 7 runs (95 to 96 atoms): 43 to 66 s each on one H100.", "single points in PBEsol, RPBE, optB86b-vdW, in our DFT code, 2 runs (95 to 96 atoms): 16 to 66 s each on one H100.", "a search for single sites' forms with the learned potential PET-OMat-S 1.0, which only proposes structures, 2 runs (95 to 96 atoms): 58 to 122 s each on 4 vCPUs (AMD EPYC).", "r²SCAN relaxations of one site, in our DFT code, 2 runs (95 to 96 atoms): 135 to 162 s each on 8 vCPUs (AMD EPYC, Intel Xeon 6975P-C)."]}